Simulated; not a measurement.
{"property": "adsorption energy", "adsorbate": "SiMe3Cl", "adsorbate_name": "chlorotrimethylsilane", "adsorbate_formula": "C3H9ClSi", "surface": "bare Al(111)", "series": ["Adsorption of trimethylsilyl compounds, Me3SiX, on bare Al(111), changing the group X", "Adsorption of the methylchlorosilanes on bare Al(111), changing the number of Cl", "Adsorption of SiMe3Cl on the close-packed faces of bare metals, changing the metal"], "definition": "The energy of the slab with one adsorbate, less those of the relaxed clean slab and the free adsorbate, so that a negative one means binding. It has no zero-point, thermal or spin–orbit term.", "method": "Plane-wave PAW DFT, with a dipole correction and Gaussian smearing of 0.2 eV, extrapolated to none. r²SCAN+rVV10 relaxed the slabs at a cutoff of 570 eV with a shifted 2×2 mesh, and their energies are single points with a Γ-centred 3×3 mesh. rev-vdW-DF2 and vdW-DF2 each relaxed the lowest structure and its references again, with no search of its own (so a looser form may be lower in it) and with the slab scaled to its own lattice, at 510 eV (570 for vdW-DF2). The free adsorbate is in a box, at Γ with 0.01 eV of smearing, relaxed from a conformer that the learned potential OrbMol chose. The DFT code's cutoffs are the middle of a smooth edge, and its single points have its search for lower electronic states. The slab's runs have no spin.", "slab": "The slab was cut from the bulk crystal, with 4 atomic layers. The lowest 2 are held at the bulk's places. Its cell has 64 Al, and one adsorbate on one side, which is 0.91 per nm².", "search": "The learned potential PET-MAD with D3 and another learned potential proposed poses from 240 starts and 48 further moves. DFT took a few steps in 10 trials, and went on to relax 4. The search was for the whole molecule, and didn't look for its reactions, whose products may lie much lower. Starts were put in contact, so a barrier may lie between the gas and a structure here.", "known_errors": "Against 16 measured energies of NH₃ and small organic molecules on Cu, Ag, Au and Pt, r²SCAN+rVV10 failed our check. It missed them by 0.22 eV on average (31% of their mean), always binding too strongly, and changes between like cases by 0.22 eV (42%). The other methods' errors in the energies were 11% in rev-vdW-DF2, 34% in vdW-DF2 and 55% in RPBE (4 cases). None of those adsorbates had Cl or Si. Against the RPA on its own structures, on Cu, Ru, Mo and TiN, r²SCAN+rVV10 bound molecules more strongly by 0.42 eV on average (44%, in 38 cases), and atoms and radicals by 0.45 eV (12%, in 17). rev-vdW-DF2 did so by 21% and 13%. In 70 random cases, two searches that were at least as thorough as this one differed by over 0.05 eV in five (by up to 1.2 eV, or about 50%), and in a sixth only one of them found a minimum with the molecule whole. So a lower structure is missed in a few per cent or more. In 25 cases, 1.3 to 2 times the area moved the energy by 0.02 eV on average (1%), and 0.19 at most. On ten metallic faces two more held layers moved CO's and O's energies by 0.06 eV on average (2%), and by 0.13 at most.", "adsorption_energy_eV": {"r²SCAN+rVV10": -0.38, "rev-vdW-DF2": -0.4, "vdW-DF2": -0.38}, "agreement": "The 3 functionals agree on the sign. They span 0.02 eV, or 5% of r²SCAN+rVV10's value.", "in_r²SCAN+rVV10": {"geometry": {"about": "A bond here is a distance within 0.4 Å of the sum of two covalent radii, or 0.3 Å with H.", "binding": "No atom of it is within bonding distance of the surface, and it has no ordinary hydrogen bond.", "pair_that_comes_nearest_to_a_bond_ang": {"adsorbate Cl to surface Al": 3.4}, "height_of_its_lowest_Cl_over_the_outermost_Al_ang": 3.37, "its_most_changed_bonds_free_and_adsorbed_ang": {"Si–Cl": [[2.081, 2.097]]}, "largest_move_in_the_slab_but_for_H_ang": {"Al": 0.03}, "shortest_distance_to_its_periodic_images_ang": 7.0}, "parts_of_the_energy_eV": {"straining_the_slab": 0.0, "straining_the_adsorbate": 0.0, "joining_the_two_in_those_shapes": -0.38}, "rVV10's_term_within_the_whole_eV": -0.25, "bader_charges_e": {"warning": "Some basins in these runs were ill defined or lay off the nuclei, so these charges are less sure than usual.", "net_on_the_adsorbate's_atoms": -0.06}, "dipole_of_the_free_adsorbate_debye": 2.26, "work_function_clean_and_covered_eV": [4.17, 3.61], "structure": {"about": "In Å, from the slab's nearest atom, with z along the outward normal.", "cell_ang": [[11.281, 0.0, 0.0], [-5.641, 9.77, 0.0], [0.0, 0.0, 28.0]], "adsorbate": ["Si 1.29 0.04 4.49", "C 1.78 0.01 6.29", "H 0.89 0.06 6.92", "H 2.31 -0.91 6.53", "H 2.42 0.85 6.53", "C 0.26 -1.43 4.03", "H -0.67 -1.45 4.60", "H 0.01 -1.41 2.96", "H 0.80 -2.37 4.22", "C 0.46 1.64 4.03", "H 0.19 1.65 2.97", "H -0.46 1.77 4.61", "H 1.11 2.50 4.23", "Cl 3.08 -0.07 3.40"], "nearest_atoms_of_the_slab": ["Al 0.00 0.00 0.00", "Al 1.41 2.44 0.01", "Al 2.82 0.00 0.01", "Al -1.41 -2.44 0.02", "Al 1.41 -2.45 0.00", "Al -1.41 2.44 0.03", "Al 5.64 0.00 0.03", "Al 4.23 -2.44 0.03", "Al -2.82 0.00 0.04", "Al 0.00 4.88 0.04"]}}, "as_the_other_functionals_relaxed_it": {"rev-vdW-DF2": {"lattice_longer_by_percent": 1.3, "distance_from_its_Cl_to_Al_ang": 3.32}, "vdW-DF2": {"lattice_longer_by_percent": 2.6, "distance_from_its_Cl_to_Al_ang": 3.67}}, "orbital_levels_from_the_vacuum_eV": {"about": "An empty level within 1.2 eV of the vacuum is left out.", "r²SCAN+rVV10": {"free_adsorbate": {"highest_filled": -7.3}}}, "runs_below": "They are those on the slab with its adsorbate, and any that ran out of memory. The references' had like inputs, and are left out with their warnings. The first steps were stopped after six on purpose, which the DFT code can call a failure.", "run_times": ["relaxations with a learned potential, and not DFT (78 atoms): 11 s on one shared H100.", "search for poses with the learned potential PET-MAD-S 1.6.0 and D3 (78 atoms): 1,265 s on 16 vCPUs (AMD EPYC).", "r²SCAN+rVV10 first steps from several poses in the DFT code, 3 runs (78 atoms): 199 to 342 s each on 8 vCPUs (AMD EPYC).", "r²SCAN+rVV10 relaxation, 4 runs (78 atoms): 252 to 319 s each on 8 vCPUs (AMD EPYC).", "r²SCAN+rVV10 single point (78 atoms): 141 s on 8 vCPUs (AMD EPYC).", "rev-vdW-DF2 relaxation (78 atoms): 272 s on 8 vCPUs (Intel Xeon).", "rev-vdW-DF2 single point (78 atoms): 54 s on 8 vCPUs (AMD EPYC).", "vdW-DF2 relaxation (78 atoms): 204 s on 8 vCPUs (AMD EPYC).", "vdW-DF2 single point (78 atoms): 61 s on 8 vCPUs (AMD EPYC)."]}